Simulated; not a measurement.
{"formula": "LiTaF6", "space_group": "Fm-3m", "property": "relaxed structure and formation energy", "method": {"name": "r²SCAN", "program": "dft", "known_error": "On oxides and halides in our tests, it missed measured formation enthalpies by 0.07 eV per atom and volumes by 1% on average. Its competing phases and elements may have used any of our builds. Put on one zero, their energies agreed within 0.13 meV per atom in nine of ten, but about one magnetic run in fifty ended in another state."}, "notes": ["A learned potential took the relaxation's first steps, and DFT finished it. No distortion of lower symmetry was looked for, except any that an order of spins or orbitals brings, so the crystal may be unstable against one.", "The values with spin–orbit coupling rest on a further run, with no atom moved. All the others leave it out.", "The hull is built from a list of measured and predicted phases of these elements, in the same method. Most of those were relaxed by a learned potential and then loosely by DFT, which in a few left the potential's cell as it was.", "In our tests the cohesive energies of 22 transition metals missed by 0.4 eV per atom on average, and a compound carries its elements' errors in proportion.", "The formation energy is relative to bcc Li, bcc Ta and F₂ molecules.", "The relaxed crystal is itself among the listed phases, one from the Materials Project.", "The gap of a halide in r²SCAN is typically 25 to 35% too narrow, by our tests.", "With spin–orbit coupling a gap in r²SCAN is usually too narrow, so it needn't be nearer the real one than the gap without."], "values": {"formation_energy_eV_per_atom": -3.487, "energy_above_hull_meV_per_atom": 0, "cohesive_energy_eV_per_atom": 5.34, "band_gap_eV": 6.95, "gap_is_direct": true, "least_direct_gap_eV": 6.95, "density_g_per_cm3": 4.19, "volume_Å3_per_atom": 14.96, "magnetic_order": "none", "formation_energy_with_spin_orbit_eV_per_atom": -3.485, "band_gap_with_spin_orbit_eV": 6.79, "least_direct_gap_with_spin_orbit_eV": 6.79, "dimensions_of_bonding": 3, "is_polar": false, "nearest_neighbours_Å": {"Ta–F": 1.9, "Li–F": 2.01}, "neighbours": {"Li": "6 F at 2.01 Å [LiF₆ octahedron]", "Ta": "6 F at 1.90 Å [TaF₆ octahedron]", "F": "1 Ta at 1.90 Å and 1 Li at 2.01 Å"}, "shortest_distances_of_other_pairs_Å": {"Li–Ta": 3.91}, "lowest_mixture_of_other_formulas": [{"formula": "TaF5", "space_group": "C2/m", "share_of_atoms": 0.5, "formation_energy_eV_per_atom": -3.468, "structure_is_from": "the Materials Project"}, {"formula": "Li3TaF8", "space_group": "C2/c", "share_of_atoms": 0.5, "formation_energy_eV_per_atom": -3.366, "structure_is_by_analogy": true}], "energy_above_that_mixture_meV_per_atom": -70}, "structure": {"cell": {"a": 7.823}, "sites": [["Li", "4a", 0, 0, 0], ["Ta", "4b", 0.5, 0.5, 0.5], ["F", "24e", 0.2566, 0, 0]], "relaxed_in": "r²SCAN", "before_relaxation": {"source": "a calculated one from the Alexandria database", "space_group": "Fm-3m", "cell": {"a": 7.946}, "sites": [["Li", "4a", 0, 0, 0], ["Ta", "4b", 0.5, 0.5, 0.5], ["F", "24e", 0.2577, 0, 0]]}}, "notes_on_the_results": {"notes": ["Through its 6 F, Li shares corners with 6 Ta. Through its 6 F, Ta shares corners with 6 Li.", "Another structure of this formula, one from the Materials Project in space group R-3, lies 5 meV per atom below the crystal, which counts as a tie, and its volume is about 10% smaller.", "No moments survive from a start with parallel spins.", "The band gap is direct, at Γ."]}, "run_times": {"relaxation_and_ground_state": ["The learned potential PET-MAD, first guess at the structure, which DFT may not use (8 atoms): 16 s on 4 vCPUs (AMD EPYC).", "r²SCAN single point, 3 runs (8 atoms): from 4 s (4×4×4 k-mesh) to 7 s (7×7×7 k-mesh) on 4 vCPUs (Intel Xeon), summing to 17 s.", "r²SCAN relaxation (8 atoms, 4×4×4 k-mesh, 5 steps): 7 s on 4 vCPUs (Intel Xeon).", "r²SCAN single point with band energies, 2 runs (8 atoms, 4×4×4 k-mesh): 6 s (bands at 6 k-points) and 7 s (bands at 32 k-points) on 4 vCPUs (Intel Xeon).", "r²SCAN+SOC single point with band energies (8 atoms, 4×4×4 k-mesh, bands at 5 k-points): 8 s on 4 vCPUs (Intel Xeon).", "r²SCAN+SOC single point with band energies (8 atoms, 4×4×4 k-mesh, with a search for the band edges over many further k-points): 4 s on 16 vCPUs (Intel Xeon).", "Together these used 5.1 vCPU-minutes."]}}